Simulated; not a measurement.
{"formula": "K2SrP4O12", "space_group": "I-4", "property": "point defect", "of": {"defect": "K vacancy"}, "method": {"name": "HSE06 supercell at one k-point, with the atoms held where r²SCAN left them after a search in PBEsol, and corrected for its size", "program": "VASP 6.6.1, with our DFT code for the band gap and the permittivities, and pydefect 0.10.1 for the correction", "known_error": "This sort of defect wasn't checked systematically, but donors' levels deeper than 0.1 eV were 0.3 eV from measured ones on average, and anion vacancies' 0.5 eV; it binds localised holes less deeply than our study in r²SCAN, by up to 2 eV in the widest gaps."}, "notes": ["Charges from +1 to −1 were calculated, in a supercell of 76 atoms whose images lie 10.5 Å apart. There, at one k-point, VASP relaxed seven defect structures with PBEsol, and then, with r²SCAN, the best at each charge that the defect held. A relaxation stops, often at its first step in the second functional, once it is predicted to gain under 4 meV more in the first or 8 meV in the second, and that gain is counted. One that runs out of steps may have up to 50 meV left. The size correction (after Kumagai and Oba) uses a static permittivity of 5.5 to 6.1 by axis.", "The remaining notes are on the crystal's structure and ground state.", "The gap in r²SCAN is typically 20 to 30% too narrow, by our tests."], "caution": "Some of these results are doubtful; see the notes after them.", "values": {"host_band_gap_eV": 7.64, "stable_charges": [0, -1], "further_charges_may_be_stable": true, "transition_levels": [{"charges": "0/-1", "above_valence_band_eV": 0.81, "below_conduction_band_eV": 6.84}]}, "structure": {"cell": {"a": 7.441, "c": 10.164}, "sites": [["K", "4e", 0, 0, 0.1737], ["Sr", "2c", 0, 0.5, 0.25], ["P", "8g", 0.1586, 0.2193, 0.5338], ["O", "8g", 0.0535, 0.8045, 0.5651], ["O", "8g", 0.1134, 0.6926, 0.0415], ["O", "8g", 0.1887, 0.7521, 0.3369]], "relaxed_in": "r²SCAN", "starting_structure": "a measured one from the Crystallography Open Database"}, "ground_state": {"method": "r²SCAN", "program": "our DFT code", "energy_above_hull_meV_per_atom": 0, "magnetic_order": "none"}, "notes_on_the_results": {"notes": ["VASP then ran HSE06 on two of the defect's structures and on the perfect cell, with the atoms held. Those are the states that were stable in r²SCAN or might become so, and the hybrid hasn't tested any other charge. The valence-band top is the perfect cell's highest level, moved by r²SCAN's step from its k-point to the true top, and the gap of 7.6 eV is HSE06's by our DFT code.", "As the Fermi level rises through the gap, the defect's charge goes from 0 to −1. (0/−1) lies 0.81 eV above the valence-band top and 6.84 eV below the conduction-band bottom. No positive state was found to be stable in the gap (but no starting structure put a second hole into the first one's distortion).", "Counting from the valence-band top, the study from r²SCAN's energies, in the same gap, has (0/−1) at 2.03 eV.", "At a charge of −1, its 10 nearest O (at first 2.78 to 3.28 Å away) move about 0.05 Å outwards. At a charge of 0, with one unpaired electron and 92% of the atoms' spin on two O, its 10 nearest O (at first 2.78 to 3.28 Å away) move about 0.05 Å outwards.", "The study in r²SCAN traps a hole 2.03 eV from the valence-band top, at a charge of 0. Methods can differ by half an eV or more on such a carrier, even on one structure.", "The study in r²SCAN has these doubts, which the hybrid hasn't tested. With the Fermi level at the conduction-band bottom, Sr on K's site and a distant vacancy of Sr together cost 1.0 eV less, so there this vacancy may turn into such a pair.", "HSE06 often makes so wide a gap too narrow, by a few tenths of an eV or, in the widest, by over 2 eV, so levels may lie further from one edge or both than is given, and one just inside the true gap may be missed."]}, "run_times": {"this_property": ["Our DFT code, r²SCAN single point (19 atoms, 45 k-points): 7 s on 4 vCPUs (Intel Xeon).", "Our DFT code, HSE06 single point with band energies (19 atoms, 16 k-points, bands at 1 k-point): 42 s on 16 vCPUs (Intel Xeon).", "Our DFT code, r²SCAN single point with band energies (19 atoms, 4×4×4 k-mesh, bands at 4 k-points): 13 s on 4 vCPUs (Intel Xeon).", "Our DFT code, r²SCAN DFPT Γ-point phonons, permittivity and Born charges with their ground state (19 atoms, 45 k-points): 7.2 min on 16 vCPUs (Intel Xeon).", "pydefect, finite-size charge corrections, 16 runs: 2 to 4 s each on 4 vCPUs (AMD EPYC), summing to 46 s.", "Its runs, timed or not, include those on the perfect crystal, and the semilocal search for the defect's structures."]}}